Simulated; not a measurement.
{"formula": "BPO4", "space_group": "I-4", "property": "spin–orbit splittings at the band edges", "method": {"name": "r²SCAN with spin–orbit coupling", "program": "dft", "known_error": "In our tests on 11 semiconductors with no atom heavier than tellurium, r²SCAN's split-off energies were typically 5% under the measured ones (in Carrier and Wei, arXiv:cond-mat/0403409), while its gaps are usually too narrow, and its spin splittings have had only one test against measurement (Sakano et al., arXiv:1205.3005)."}, "notes": ["The bands, and so the gap, were made self-consistent with spin–orbit coupling, with no atom moved.", "Coordinates of k are in the reciprocal axes of the conventional cell.", "The remaining notes are on the crystal's structure and ground state.", "The gap in r²SCAN is typically 20 to 30% too narrow, by our tests."], "structure": {"cell": {"a": 4.352, "c": 6.659}, "sites": [["B", "2a", 0, 0, 0], ["P", "2c", 0, 0.5, 0.25], ["O", "8g", 0.1387, 0.2414, 0.1231]], "relaxed_in": "r²SCAN", "starting_structure": "a measured one from the Crystallography Open Database"}, "values": {"r²SCAN_gap_without_the_coupling_eV": 8.26, "r²SCAN_gap_with_the_coupling_eV": 8.26, "valence_top_at": "zone-boundary point k = (0, 0, 1)", "conduction_bottom_at": "Γ", "valence_spin_splitting_meV": 0, "valence_spin_splitting_coefficient_α_eV_Å": "under 0.05", "conduction_spin_splitting_meV": 0, "conduction_spin_splitting_coefficient_α_eV_Å": "under 0.05"}, "ground_state": {"method": "r²SCAN", "program": "dft", "energy_above_hull_meV_per_atom": 0, "magnetic_order": "none"}, "notes_on_the_results": {"notes": ["Without the coupling, neither edge is a threefold level that lies clear of the other bands, so no split-off energy is given.", "Spins at the valence edge: the band's two branches lie within 1 meV of each other. Near the zone-boundary point k = (0, 0, 1) they have no splitting that is linear in k, or one with a coefficient under 0.05 eV Å.", "Spins at the conduction edge: the band's two branches lie within 1 meV of each other. Near Γ they have no splitting that is linear in k, or one with a coefficient under 0.05 eV Å."]}, "run_times": {"this_property": ["r²SCAN+SOC single point with band energies (6 atoms, 144 k-points, with a search for the band edges): 16 s on 16 vCPUs (Intel Xeon)."]}}